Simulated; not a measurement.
{"formula": "MgCo6AsP3", "space_group": "Amm2", "property": "surface energy and work function", "of": {"face": "(0 0 1)", "terminations": ["half a plane of Mg, with Co at 0.30 Å beneath it as cut", "half a plane of Mg, with 2 Co at 1.21 Å beneath it as cut"]}, "method": {"name": "r²SCAN on a slab", "program": "dft"}, "notes": ["The cut leaves half of one plane on each side, and a face that ends in a whole plane can have very different values.", "The slab's two sides differ, so its energy and stress are their means, and any pair of numbers is in the order of the terminations.", "The slab is bare and stoichiometric. A learned potential (PET-OMat) chose its cut and starting positions, from which r²SCAN relaxed it, with its middle held.", "The remaining notes are on the crystal's structure and ground state.", "r²SCAN puts the magnetic metals Cr, Fe and Co too low in energy beside many of their compounds, so one that has been made can seem unstable, most of all where that element is among its competing phases.", "r²SCAN can give a metal moments that are too large, or that the real one lacks, and can choose the wrong order."], "caution": "Some of these results are doubtful; see the notes after them.", "structure": {"cell": {"a": 3.382, "b": 6.624, "c": 11.328}, "sites": [["Mg", "2a", 0, 0, 0], ["Co", "2a", 0, 0, 0.4733], ["Co", "2b", 0.5, 0, 0.8106], ["Co", "4d", 0, 0.2067, 0.2816], ["Co", "4e", 0.5, 0.1917, 0.6071], ["As", "2b", 0.5, 0, 0.1919], ["P", "2a", 0, 0, 0.6758], ["P", "4e", 0.5, 0.2222, 0.4166]], "relaxed_in": "r²SCAN", "starting_structure": "a calculated one from the Open Quantum Materials Database", "slab": {"atoms": 44, "thickness_A": 11.3, "surface_cell": {"a": 6.76, "b": 7.44, "gamma": 62.9}}}, "values": {"mean_surface_energy_J_per_m2": null, "work_function_eV": null}, "ground_state": {"method": "r²SCAN", "program": "dft", "energy_above_hull_meV_per_atom": 49, "magnetic_order": "ferromagnetic", "kind_of_order_is_decided_in_this_method": false}, "notes_on_the_results": {"notes": ["Those differ slightly, which adds to the error of any difference between the runs, and can by itself fail a check.", "The slab, or the cell that it's set against, may not have kept the crystal's state of spins and orbitals. So its figures are unreliable, and none is given as a value.", "The cut breaks 17.9 Co–Co (2.60 Å), 13.4 Co–P (2.17 to 2.29 Å), 8.9 Mg–P (2.67 Å), 4.5 Mg–As (2.75 Å) and 4.5 Mg–Co (2.73 Å) bonds per nm², for the two new faces together.", "The remaining notes are on the crystal's structure and ground state.", "The magnetic order is undecided, since the lowest states are too close to rank with confidence."], "on_the_method": {"known_error": "None applies, since it gives no value."}}, "run_times": {"this_property": ["The learned potential PET-OMat, first guess at the structure, which DFT may not use (11 atoms): 9 s on 4 vCPUs (Intel Xeon).", "The learned potential PET-OMat, screening and relaxations of candidate slabs, 3 runs (at most 96 atoms): from 57 s (1 face) to 4.5 min (12 faces) on 16 vCPUs (AMD EPYC), summing to 6.5 min.", "r²SCAN relaxation in a fixed cell, 4 runs (spin-polarised, cell with vacuum): from 73 s (22 atoms, 66 k-points, 6 steps) to 9.7 min (55 atoms, 24 k-points, 5 steps) on 16 vCPUs, summing to 18 min.", "r²SCAN single point, 10 runs (spin-polarised): from 47 s (22 atoms, 144 k-points, cell with vacuum) to 6.9 min (55 atoms, 54 k-points, cell with vacuum) on 16 vCPUs, summing to 24 min.", "r²SCAN relaxation in a fixed cell, with its SCF unconverged (22 atoms, 66 k-points, spin-polarised, cell with vacuum): 5.1 min on 16 vCPUs (AMD EPYC).", "r²SCAN relaxation in a fixed cell (22 atoms, 66 k-points, spin-polarised, cell with vacuum, 5 steps): 34 min on 32 vCPUs (Intel Xeon).", "Together these used 33 vCPU-hours.", "These runs were for 5 cuts of its faces together."]}}